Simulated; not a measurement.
{"formula": "HfTiO4", "space_group": "I4_1/a", "property": "electronic permittivity and Born charges", "method": {"name": "HSE06 perturbation theory, with the ions held, on the structure from r²SCAN", "program": "dft", "known_error": "In our tests of HSE06 on 19 crystals without moments, the electronic permittivity was typically 2% from the measured one, and at worst 35% too low."}, "notes": ["The indices and the reflectance, at normal incidence, hold well below the gap and above the vibrations, and the polarisability is by Clausius and Mossotti's relation. A single permittivity is a mean over directions, and the single index and the reflectance follow from the mean electronic permittivity. The principal indices are listed lowest first, and the birefringence is their spread.", "Tensors have x along a and y in the plane of a and b, and a Born tensor is that of the atom at its site's listed position, with a row for each direction of the field.", "The structure's stability wasn't tested in HSE06.", "The values leave out spin–orbit coupling.", "The remaining notes are on the crystal's structure and ground state.", "In a wide-gap oxide of Ti, V, Nb, Ta, Mo or W, the gap in r²SCAN is typically 0 to 15% below the measured edge of absorption, by our tests."], "values": {"electronic_permittivity": 4.92, "refractive_index": 2.22, "principal_refractive_indices": [2.115, 2.268, 2.268], "birefringence": 0.154, "reflectance_below_the_gap": 0.143, "electronic_polarisability_Å3_per_formula_unit": 8.61, "electronic_permittivity_tensor": [[5.15, 0, 0], [0, 5.15, 0], [0, 0, 4.47]], "born_charges_e": [{"site": "Hf", "mean": 5.51, "tensor": [[5.7, 0.14, 0], [-0.14, 5.7, 0], [0, 0, 5.11]]}, {"site": "Ti", "mean": 4.99, "tensor": [[5.43, -0.17, 0], [0.17, 5.43, 0], [0, 0, 4.11]]}, {"site": "O", "mean": -2.62, "tensor": [[-2.6, -0.98, 0.09], [-0.99, -2.97, 0.63], [0.02, 0.62, -2.3]]}]}, "measured": ["Measured on HfTiO4 (orthorhombic, Pbcn): refractive index 2.08 (film, at 550 nm, as deposited, XPS Hf:Ti 0.48:0.52).", "Measured on HfTiO4 (orthorhombic, Pbcn): refractive index 2.2 (film, at 550 nm, annealed, XPS Hf:Ti 0.38:0.62)."], "structure": {"origin_choice": 2, "cell": {"a": 4.944, "c": 10.421}, "sites": [["Hf", "4a", 0, 0.25, 0.125], ["Ti", "4b", 0, 0.25, 0.625], ["O", "16f", 0.1862, 0.0172, 0.2885]], "relaxed_in": "r²SCAN", "starting_structure": "a calculated one from the Alexandria database"}, "ground_state": {"method": "r²SCAN", "program": "dft", "energy_above_hull_meV_per_atom": 19, "magnetic_order": "none"}, "run_times": {"this_property": ["HSE06 single point (12 atoms, 3×3×3 k-mesh): 11 s on 16 vCPUs (AMD EPYC).", "HSE06 DFPT permittivity and Born charges with their ground state (12 atoms, 3×3×3 k-mesh, 6×6×6 k-mesh for the field's response in a reduced basis, 3×3×3 k-mesh for the exact exchange in that response): 7.8 min on 16 vCPUs (AMD EPYC).", "Together these used 2.1 vCPU-hours."]}}